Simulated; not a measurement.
{"film": "amorphous In–Ga–Zn oxide (In:Ga:Zn = 5:1:3)", "defect": "an oxygen vacancy", "series": "Oxygen vacancies in amorphous In–Ga–Zn oxide (In:Ga:Zn = 5:1:3), from site to site", "method": "Plane-wave PAW DFT in our DFT code, at the one k-point (¼, ¼, ¼) and at the film's own fixed lattice. r²SCAN found the structures, with the middle of a smooth cutoff at 330 eV in the searches and then at 540 eV. HSE06, DD-PBE0 and HISS are single points at those structures, at 510 eV. DD-PBE0 has 1/ε∞ = 0.255 of exact exchange, by the film's calculated ε∞, and HISS is a double range-separated hybrid. An even number of electrons was relaxed without spin, and then tested for a lower magnetic state in r²SCAN, but in the hybrids only at saddles with a narrow gap. \"HSE06, relaxed\" is no single point, but has each structure converged again in HSE06. At each charge DFT relaxed starting structures about the site, and for a full shell that stayed there a learned potential proposed more. The lowest form at the site was taken, which needn't be the lowest in the cell. Where hops were searched, it then settled, step by step, into any lower minimum that it reaches with its electrons kept, either over less than 0.2 eV or, if that minimum is no hop away, by a way no higher than its lowest hop. Values are for the settled form unless they say otherwise. A vacancy lies at that O site of the perfect film which is left over when all O are matched to those by the least movement, so it can move while trapped electrons stay on some of the same metals. An ionised one often settles at another site, and its main level then includes that move. Annealing, which wasn't done, would let an ionised one find lower sites and the glass close up further about it, and so raise its levels. A formation energy has the Fermi level at the conduction edge, counts O from ½O₂ and H from ½H₂ at rest, and has Kumagai and Oba's correction for a charge's images. A level (q/q′) is the Fermi level at which those charges tie. Levels are counted from the same method's conduction edge in the perfect cell, with its atoms at rest, so a negative one is in the gap and a positive one in the band. That edge is at Γ, from a 2×2×2 mesh. Electrons that spread over more than a quarter of the atoms are the band's, and give no value. Atoms' shares and charges, lengths and harmonic wavenumbers are r²SCAN's. A free energy adds the ideal gas and three modes for each atom that comes or goes, and no other change in the film's vibrations or edges. To see whether the glass itself had relaxed, each full shell's form was undone, with any missing O put back in the best of up to 25 holes. A form one hop away wasn't, and may include such a gain. It's the end of one of the lowest few hops, and others may end lower. In, Ga and Zn count as bonded to O within 2.65, 2.35 and 2.5 Å, and to H within 2.45, 2.2 and 2.25. A bond to O is broken or made if it passes that by 0.15 Å on both sides. Coordinates are in Å from the O, the vacant site, the H or the middle of two H.", "film's_making": "The film is modelled by 6 cubic, periodic and stoichiometric cells of 168 atoms, with no surface and no hydrogen of their own. A learned potential cooled each from a melt, at 10 K/ps from 1,900 to 700 K, at no pressure. 2 more of this film's cells were dropped for beginning to crystallise. r²SCAN relaxed the cells to zero pressure, though a cube keeps a shear stress of about 1 GPa, and aged them: it put a vacancy (neutral, and +2) or a proton at each O, or a hydride beside each metal atom, relaxed, undid that and relaxed again, and kept any form that was over 0.04 eV lower with no O–O or metal–metal bond. A wider search can still find lower ones. A sputtered or ALD film isn't made so, and its structure may differ.", "known_errors": "At 34 sites r²SCAN's search was repeated with twice the effort and another seed. Of their 60 forms, 49 kept their energy within 0.05 eV. Seven came out lower, by up to 0.4 eV (about 30% of r²SCAN's gap), and four higher, by up to 0.75. Forms in five compositions were relaxed again in cells eight times as large, in r²SCAN at the lower cutoff and with no new search. Some bare vacancies then gave their electrons to the band, and fell by 0.4 to 1.5 eV (30% of r²SCAN's gap or more), so the small cell can hold forms that a film wouldn't. They were all three neutral ones whose filled level lay within 0.3 eV of the conduction edge, three of 13 from there to 0.7, and seven of nine at +1 within 0.6, but none of 13 deeper forms. With electrons kept at the defect, 39 levels moved by 0.05 eV (root mean square; 4% of that gap), and 81 formation energies by 0.06, but 20 others, in which more than five atoms move over 0.5 Å, by 0.18 (15%). At the same structures, 16 r²SCAN levels differed in VASP by 0.04 eV, and 40 formation energies by 0.07 (root mean squares; 3 and 5% of the gap). From each method's conduction edge, 29 levels lay on average 0.57 eV higher in r²SCAN than in the RPA with G₀W₀'s edge, and 0.40 higher in HSE06 (19 and 14% of G₀W₀'s gap). DD-PBE0's and HISS's differed from the RPA's by 2 and 5% of it (root mean squares), though their gaps are 17% wider. Where the ionised vacancy barely stays at its site, how far it settles depends on the search. ", "lab_check": "We found no measured thermodynamic level or formation energy of this defect in an amorphous film, so those and their trends with composition are unchecked. In crystalline ZnO, each method makes the vacancy deep, with no stable +1 charge, as is observed. Its filled level's depth there was 32% (1.0 eV) less than its absorption peak's energy in HSE06, which misses our bar of 0.8 eV, and 9 to 11% less in DD-PBE0 and HISS. With no bar set, 53 neutral vacancies' filled levels in amorphous InGaZnO₄ were compared with the mean optical depths of states in two sorts of transistor, which were put down to vacancies only by comparison with DFT. On average HSE06's were 17 and 31% too shallow, DD-PBE0's 36 and 13% too deep, and HISS's within 15%. HSE06's gap of amorphous InGaZnO₄ is 21% under measured ones, and DD-PBE0's and HISS's are 8 to 9% over.", "cell": {"atoms": "In40 Ga8 Zn24 O96", "side_Å": 12.96, "film's_density_g/cm³": 6.31}, "site": "cell 3, site 105 (GaZn2), an O that was chosen at random, apart from its cell's others", "that_O_in_the_perfect_film": {"its_metals_(and_how_many_O_each_has)": "Ga at 1.84 Å (5 O), Zn at 1.94 Å (4 O), Zn at 1.95 Å (4 O)", "Bader_charge_e": -1.29, "electron's_potential_energy_over_the_mean_at_O_eV": 0.14, "atoms_within_3.5_Å_xyz": "O 0.00 0.00 0.00; Ga 0.29 1.17 1.38; Zn -1.64 -1.03 -0.11; Zn 0.48 0.85 -1.68; O 1.97 0.12 1.82; Zn 2.41 -1.20 0.32; O -1.30 2.42 0.92; O -2.64 0.13 -1.39; O -0.64 2.51 -1.71; Zn -2.29 1.98 -0.73; O 1.78 -2.30 -1.15; O -0.63 0.76 2.99; O 2.06 2.02 -1.31; O -1.38 -2.79 -0.87; O 0.03 -0.18 -3.24; O 1.39 2.72 1.35; Zn -1.58 -0.99 2.81; O -0.58 -2.66 2.15; O -2.88 -1.39 1.38"}, "cell's_gap_eV": {"r²SCAN": 0.97, "HSE06": 2.04, "DD-PBE0": 2.78, "HISS": 2.94, "HSE06, relaxed": 2.08}, "calculated_static_permittivity_in_the_correction": 14.3, "charges": [{"charge": "+2", "starting_structures": "30, of which 5 went to another place or bonding", "film's_change": {"furthest_move": "O by 1.38 Å", "move_over_0.5_Å": "3 O, 3 Zn and 1 Ga", "bonds_broken": "2 In–O, 1 Ga–O and 3 Zn–O", "bonds_made": "2 Ga–O and 3 Zn–O"}, "atoms_within_3.5_Å_xyz": "Zn -2.01 -1.27 -0.09; O 1.78 0.35 1.74; Ga 0.45 1.66 1.88; Zn 0.76 1.12 -2.29; O 1.46 -2.00 -1.11; O -2.53 0.13 -1.28; O -1.17 2.46 1.09; O -0.49 2.48 -1.55; Zn -2.17 1.97 -0.60; O -0.74 0.67 3.05; O 0.01 -0.19 -3.31; O -1.46 -2.83 -0.93; O 2.17 2.06 -1.58; Zn -1.66 -1.00 2.80; O -0.71 -2.68 2.05; Zn 3.03 -1.64 -0.13; In 0.32 -3.45 -0.13; O 1.57 2.98 0.85", "formation_energy_eV": {"r²SCAN": 3.17, "HSE06": 3.29, "DD-PBE0": 3.95, "HISS": 4.3, "HSE06, relaxed": 3.36}, "of_which_the_images'_correction_in_r²SCAN_eV": 0.29, "a_lower_form_one_hop_away": {"hop": "the vacancy moves", "barrier_in_r²SCAN_eV": 0.46, "formation_energy_eV": {"r²SCAN": 1.44, "HSE06": 1.55, "DD-PBE0": 2.2, "HISS": 2.53, "HSE06, relaxed": 1.64}}}, {"charge": "+1", "starting_structures": "4, of which 4 gave electrons to the conduction band", "no_form": "r²SCAN found none here, and the hybrids weren't tried."}, {"charge": "0", "starting_structures": "38, of which 8 gave electrons to the conduction band", "trapped_electrons": {"of_the_highest_filled_level": "Ga with 4 O has 16% (and gains 0.61 e), Zn with 3 O has 13% (and gains 0.29 e), Zn with 3 O has 12% (and gains 0.30 e)", "closest_of_those_metals": "Ga–Zn at 2.66 Å, against 3.09 in the perfect film"}, "film's_change": {"furthest_move": "Zn by 0.29 Å"}, "atoms_within_3.5_Å_xyz": "Ga 0.16 1.07 1.20; Zn 0.35 0.78 -1.44; Zn -1.50 -0.85 -0.06; O 1.85 -0.01 1.64; Zn 2.62 -1.33 0.28; O -2.62 0.17 -1.37; O -1.39 2.47 0.88; O -1.32 -2.64 -0.83; O 2.01 1.96 -1.25; O -0.67 0.76 2.91; O -0.65 2.48 -1.71; O 0.05 -0.17 -3.11; O 1.80 -2.30 -1.15; Zn -2.37 2.07 -0.78; O 1.29 2.64 1.42; Zn -1.60 -0.99 2.83; O -2.83 -1.33 1.35; O -0.55 -2.64 2.18", "trapped_electrons'_Kohn–Sham_level_eV": {"r²SCAN": -0.7, "HSE06": -1.29, "DD-PBE0": -1.98, "HISS": -1.83, "HSE06, relaxed": -1.28}, "formation_energy_eV": {"r²SCAN": 3.85, "HSE06": 3.7, "DD-PBE0": 3.73, "HISS": 4.19, "HSE06, relaxed": 3.7}}], "level_(+2/0)_from_the_conduction_edge_eV": {"r²SCAN": 0.34, "HSE06": 0.21, "DD-PBE0": -0.11, "HISS": -0.05, "HSE06, relaxed": 0.17}, "that_level_with_the_lower_forms_one_hop_away_eV": {"r²SCAN": 1.21, "HSE06": 1.08, "DD-PBE0": 0.76, "HISS": 0.83, "HSE06, relaxed": 1.03}, "stable_charge_at_the_conduction_edge,_before_any_hop": {"r²SCAN": "+2", "HSE06": "+2", "DD-PBE0": "0", "HISS": "0", "HSE06, relaxed": "+2"}, "those_methods_agree_on_it": false, "repeats": [{"method": "Exact exchange with RPA correlation in our DFT code, on r²SCAN's orbitals, with a screening cutoff of 200 eV and at the same k-point and structures. The program warns of so coarse a mesh, but in one InGaZnO₄ cell a 2×2×2 one moved a level and two barriers by under 0.01 eV (about 1% of a barrier). The gap and the edge are G₀W₀'s, on r²SCAN, with a 2×2×2 mesh and a screening cutoff of 100 eV, and the images' correction is r²SCAN's.", "cell's_gap_eV": 2.36, "level_(+2/0)_from_the_conduction_edge_eV": -0.05}], "notes": ["At charge +2, the film doesn't go back once the defect is undone, but in r²SCAN stays 0.29 eV over where it began.", "In DD-PBE0 and HISS, the other charge is the stable one after that hop."], "note_on_the_runs": "A run of rough relaxations has up to four, with the time of all and the steps of the longest.", "run_times": ["rough r²SCAN relaxations of a search, in our DFT code, 37 runs (167 to 168 atoms): 70 to 791 s each on 8 vCPUs (AMD EPYC, Intel Xeon).", "relaxations with a learned potential, and not DFT, 2 runs (167 atoms): 7 to 8 s each on one shared H100.", "r²SCAN relaxation and single point, in our DFT code, 4 runs (167 to 168 atoms): 167 to 267 s each on 8 vCPUs (AMD EPYC).", "single points in HSE06, DD-PBE0, HISS, with the search for lower states, in our DFT code, 3 runs (167 to 168 atoms): 37 to 52 s each on one H200.", "HSE06 relaxation and single point, in our DFT code, 3 runs (167 to 168 atoms): 20 to 21 s each on one H200.", "rough r²SCAN relaxations of a search, in our DFT code (167 atoms): 325 s on 4 vCPUs (AMD EPYC).", "the molecule O₂ in each method, in our DFT code (2 atoms): 43 s on one H200.", "r²SCAN force constants by finite differences, in our DFT code (168 atoms): 208 s on 8 vCPUs (AMD EPYC).", "single point with r²SCAN, then GW, in our DFT code (168 atoms): 38 s on one H200.", "single point with r²SCAN, then the RPA, in our DFT code, 2 runs (167 atoms): 89 to 92 s each on one H200.", "single points in r²SCAN, HSE06, DD-PBE0, HISS, with the search for lower states, in our DFT code (168 atoms): 120 s on one H200.", "single points in HSE06, with the search for lower states, in our DFT code (168 atoms): 35 s on one H200."]}